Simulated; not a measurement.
{"formula": "La2CuInS5", "space_group": "Cmc2_1", "property": "elastic stiffness", "method": {"name": "r²SCAN, from the stresses under strains of about 1% with the atoms relaxed, at 0 K", "program": "dft", "known_error": "In our tests of r²SCAN on semiconductors and insulators without moments, the bulk modulus was typically 6% from the measured one (167 crystals), and the shear modulus 4%, mostly too high (57). The strained cells have tetrahedra with Blöchl's correction."}, "notes": ["The constants are the independent ones, in Voigt's notation, with x along a and y in the plane of a and b.", "The first three moduli are a polycrystal's, as Hill's means of Reuss's and Voigt's bounds, and they give the sound speeds and the Debye temperature. The hydrostatic bulk modulus is a single crystal's, in the limit of zero pressure. The minimum conductivity is Cahill's estimate of what vibrations alone would carry in the same solid fully disordered, at high temperature, and isn't the crystal's.", "An elastically stable crystal can still have unstable vibrations.", "The remaining notes are on the crystal's structure and ground state.", "r²SCAN puts Cu's and Ag's filled d levels too high, so such a compound's gap is typically 0.6 to 1.1 eV too narrow, and can close."], "caution": "The crystal's structure or ground state is in some doubt; see the notes after the results.", "values": {"bulk_modulus_GPa": 84.1, "shear_modulus_GPa": 37.4, "young_modulus_GPa": 97.6, "poisson_ratio": 0.31, "elastically_stable": true, "elastic_constants_GPa": {"C11": 150, "C12": 60.5, "C13": 52.8, "C22": 153, "C23": 55.6, "C33": 122, "C44": 29.2, "C55": 37.0, "C66": 37.6}, "density_g_per_cm3": 5.29, "hydrostatic_bulk_modulus_GPa": 83.4, "bulk_modulus_bounds_GPa": [83.4, 84.7], "shear_modulus_bounds_GPa": [36.9, 37.8], "universal_anisotropy_index": 0.13, "bulk_over_shear_modulus": 2.25, "young_moduli_along_x_y_z_GPa": [117, 117, 93.8], "linear_compressibilities_along_x_y_z_per_TPa": [3.52, 3.26, 5.21], "longitudinal_sound_speed_km_per_s": 5.03, "transverse_sound_speed_km_per_s": 2.66, "mean_sound_speed_km_per_s": 2.97, "debye_temperature_K": 318, "minimum_lattice_thermal_conductivity_W_per_m_K": 0.74}, "structure": {"cell": {"a": 3.96, "b": 16.646, "c": 11.745}, "sites": [["La", "4a", 0, 0.1114, 0], ["La", "4a", 0, 0.1233, 0.3857], ["Cu", "4a", 0, 0.4991, 0.7077], ["In", "4a", 0, 0.1922, 0.6852], ["S", "4a", 0, 0.0423, 0.6334], ["S", "4a", 0, 0.2901, 0.0308], ["S", "4a", 0, 0.3019, 0.3372], ["S", "4a", 0, 0.3532, 0.6877], ["S", "4a", 0, 0.4984, 0.4019]], "relaxed_in": "r²SCAN", "starting_structure": "a calculated one from the Alexandria database"}, "ground_state": {"method": "r²SCAN", "program": "dft", "energy_above_hull_meV_per_atom": 40, "magnetic_order": "none"}, "notes_on_the_results": {"notes": ["The remaining notes are on the crystal's structure and ground state.", "The crystal lies 40 meV per atom above another structure of this formula, one from the Materials Project in space group Pnma."]}, "run_times": {"this_property": ["r²SCAN relaxation in a fixed cell for the elastic constants, 6 runs (18 atoms, 1,536 k-points): from 2.6 min (6 steps) to 10 min (5 steps) on 16 vCPUs, summing to 32 min."]}}